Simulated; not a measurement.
{"formula": "Sr4MgRu3O12", "space_group": "Im-3m", "property": "orbital make-up of the electronic states", "method": {"name": "r²SCAN, with Löwdin's projections of the states", "program": "our DFT code", "known_error": "In our tests on 61 crystals, our DFT code and VASP agreed within 0.05 eV on a centre and 1 point on a share nine times in ten, but another choice of orbitals often changes a share by 10 to 60% of itself, and typically moves a centre by 0.1 eV, or by 0.3 for an early metal's d and 0.7 for a metal's p."}, "notes": ["Our DFT code projects the states on free atoms' orbitals, made orthogonal by Löwdin's method, and our own script averages over energy, so counts and shares are approximate.", "A shell's centre is the mean energy of the middle 80% of its filled states, over all its element's atoms, and its marks are the means around their 10% and 90% points. Its count includes its share of the bonds, so a formally empty shell has one too.", "What a shell has below the lowest energy that is counted, as in the 2s bands of N, O and F, is left out, so its count can be short.", "Energies are from the Fermi level, and states are counted down to −12 eV. A shell may have gaps between its marks, so its centre is a mean and needn't be a level. Weight in a distant band can pull a mark far out, and the centre too.", "Densities of states are of both spins, and are converged to about 5%, except beside narrow peaks and in dips. Those at the Fermi level are averaged over about 0.1 eV, so beside a steep edge they take in its tail.", "The rest of the states lies in shells that aren't named, such as most elements' outer s, or in no orbital, as between the atoms. Most metals' empty p shells aren't projected on, so their neighbours' counts and shares take in part of that weight.", "The empty d shell of Sr is projected on for the shares, and not for the counts.", "The d shell of Sr is wide enough to take in part of the neighbours' states, so its weight at the Fermi level can be too high.", "The remaining notes are on the crystal's structure and ground state.", "Without a U, r²SCAN can turn an insulating oxide or halide with moments into a metal.", "r²SCAN can give a metal moments that are too large, or that the real one lacks, and can choose the wrong order."], "caution": "The crystal's structure or ground state is in some doubt; see the notes after the results.", "structure": {"cell": {"a": 7.872}, "sites": [["Sr", "8c", 0.25, 0.25, 0.25], ["Mg", "2a", 0, 0, 0], ["Ru", "6b", 0, 0.5, 0.5], ["O", "12d", 0.25, 0, 0.5], ["O", "12e", 0.2573, 0, 0]], "relaxed_in": "r²SCAN", "starting_structure": "a calculated one from the Alexandria database"}, "values": {"filled_shells": {"Ru 4d": {"electrons_per_atom": 5.7, "centre_eV": -4.86, "lower_mark_eV": -7.4, "upper_mark_eV": -0.8}, "O 2p": {"electrons_per_atom": 5.1, "centre_eV": -3.86, "lower_mark_eV": -6.7, "upper_mark_eV": -1.7}}, "states_at_the_fermi_level_per_eV_per_atom": 0.078, "mean_states_per_eV_per_atom_in_ranges_from_the_fermi_level": {"−1.5 to 0 eV": 0.3, "−0.3 to 0 eV": 0.11, "0 to 0.3 eV": 0.19, "0 to 1.5 eV": 0.32}, "shares_at_the_fermi_level_percent": {"Ru 4d": 62, "O 2p": 32, "Sr 4d": 2, "the rest": 4}, "states_at_the_fermi_level_per_eV_per_atom_of_its_element": {"Sr 4d": 0.008, "Ru 4d": 0.32, "O 2p": 0.042}}, "ground_state": {"method": "r²SCAN", "program": "our DFT code", "energy_above_hull_meV_per_atom": 41, "magnetic_order": "antiferromagnetic"}, "notes_on_the_results": {"notes": ["Within 1.5 eV of the Fermi level the density of states, per eV and atom and averaged over about 0.1 eV, is highest (0.55) at +0.65 eV. It stays above half of that from +0.18 to +1.33 eV. Within 1.5 eV of the Fermi level it is lowest (0.074) at −0.30 eV.", "The remaining notes are on the crystal's structure and ground state.", "In its magnetic order, a distortion strains the crystal by up to 1.1% and shifts atoms by up to 0.03 Å, which is averaged out in the structure that is given.", "The ground state leaves out spin–orbit coupling, which is strong on Ru, and can change or remove the moments, and with them the order and any gap."]}, "run_times": {"this_property": ["Our DFT code, r²SCAN single point with density of states, 2 runs (40 atoms, 5×5×5 k-mesh, 9×9×9 k-mesh for the density of states, spin-polarised): 60 to 78 s each on 16 vCPUs (AMD EPYC).", "Of these, the runs added for the analysis of the shells (methods run: r²SCAN) used 16 vCPU-minutes.", "Of these, the runs added for the analysis of the Fermi level (methods run: r²SCAN) used 21 vCPU-minutes.", "A calculation may also rest on runs that weren't added for it."]}}